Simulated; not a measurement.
{"formula": "SrCoIrO6", "space_group": "P312", "property": "Bader charges", "method": {"name": "r²SCAN+U (U = 2.3 eV on Co), with Bader's analysis of the density", "program": "our DFT code", "known_error": "In our tests on over 100 crystals, our DFT code's and VASP's mean charges of an element differed by 0.01 e in the median, and by about 0.3 e at most, in perchlorates, where our DFT code's match a calculation with all the electrons."}, "notes": ["A Bader charge is not an oxidation state: in a salt it's usually smaller, and in an alloy it also counts how the atoms share the space.", "Our own script averages the atoms' charges, and gives any maximum of the density on a bond between two like atoms of a non-metal or metalloid to those atoms.", "Electrons between the atoms, as in an electride, count as an atom's unless the density has a maximum there.", "The values leave out spin–orbit coupling.", "The remaining notes are on the crystal's structure and ground state.", "The magnetic orders were compared without spin–orbit coupling, which is strong on Ir, and can change which is lowest.", "r²SCAN+U can choose the wrong magnetic order, or give one to a crystal that really has none."], "caution": "The crystal's structure or ground state is in some doubt; see the notes after the results.", "structure": {"cell": {"a": 5.039, "c": 5.351}, "sites": [["Sr", "1a", 0, 0, 0], ["Co", "1d", "1/3", "2/3", 0.5], ["Ir", "1f", "2/3", "1/3", 0.5], ["O", "6l", 0.0029, 0.3814, 0.6954]], "relaxed_in": "r²SCAN+U (U = 2.3 eV on Co)", "starting_structure": "a calculated one from the Alexandria database"}, "values": {"mean_charges_e": {"Sr": 1.71, "Co": 1.58, "Ir": 2.37, "O": -0.94}, "mean_basin_volumes_Å3": {"Sr": 17.5, "Co": 7.0, "Ir": 10.4, "O": 13.8}}, "ground_state": {"method": "r²SCAN+U", "program": "our DFT code", "energy_above_hull_meV_per_atom": 26, "magnetic_order": "antiferromagnetic"}, "notes_on_the_results": {"notes": ["The remaining notes are on the crystal's structure and ground state.", "In its magnetic order, a distortion strains the crystal by up to 1.2% and shifts atoms by up to 0.03 Å, which is averaged out in the structure that is given.", "The crystal comes out as a metal with its U, which suits insulators: a U favours moments, and an order of charges or orbitals that would open a gap can be missed.", "Spin–orbit coupling takes the ground state's density of states at the Fermi level from 0.25 to 0.32 per eV per atom."]}, "run_times": {"this_property": ["Our DFT code, r²SCAN+U single point with Bader charges (18 atoms, 360 k-points, spin-polarised): 85 s on 16 vCPUs (AMD EPYC)."]}}